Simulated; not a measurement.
{"formula": "Na2SrCeBr8", "space_group": "P2/m", "property": "Bader charges", "method": {"name": "r²SCAN+rVV10, with Bader's analysis of the density", "program": "our DFT code", "known_error": "In our tests on over 100 crystals, our DFT code's and VASP's mean charges of an element differed by 0.01 e in the median, and by about 0.3 e at most, in perchlorates, where our DFT code's match a calculation with all the electrons."}, "notes": ["Sites are numbered by element in the order of the structure's list, and are given only where an element's atoms differ by 0.05 e or more.", "A Bader charge is not an oxidation state: in a salt it's usually smaller, and in an alloy it also counts how the atoms share the space.", "Our own script averages the atoms' charges, and gives any maximum of the density on a bond between two like atoms of a non-metal or metalloid to those atoms.", "The remaining notes are on the crystal's structure and ground state.", "r²SCAN leaves the 4f electron of trivalent Ce at the Fermi level, which can make an insulator a metal. A partly filled 4f shell has several states in r²SCAN, and a calculation can end in one that is up to 0.1 eV per atom above the lowest."], "caution": "The crystal's structure or ground state is in some doubt; see the notes after the results.", "structure": {"cell": {"a": 6.575, "b": 8.861, "c": 6.92, "beta": 91.61}, "sites": [["Na", "2i", 0, 0.24, 0], ["Sr", "1g", 0.5, 0, 0.5], ["Ce", "1h", 0.5, 0.5, 0.5], ["Br", "2m", 0.2384, 0, 0.1526], ["Br", "2n", 0.2518, 0.5, 0.1688], ["Br", "4o", 0.2568, 0.273, 0.6531]], "relaxed_in": "r²SCAN+rVV10", "starting_structure": "a calculated one from the Alexandria database"}, "values": {"mean_charges_e": {"Na": 0.88, "Sr": 1.6, "Ce": 2.06, "Br": -0.68}, "charges_of_unlike_sites_e": {"Br1": -0.81, "Br2": -0.62, "Br3": -0.64}, "mean_basin_volumes_Å3": {"Na": 9.8, "Sr": 19.8, "Ce": 18.8, "Br": 42.5}}, "ground_state": {"method": "r²SCAN+rVV10", "program": "our DFT code", "energy_above_hull_meV_per_atom": 54, "magnetic_order": "none"}, "notes_on_the_results": {"notes": ["The remaining notes are on the crystal's structure and ground state.", "At its size, the gap in r²SCAN+rVV10 is typically 20 to 40% too narrow, by our tests, and can be under half the real one.", "Its Ce comes out tetravalent, with no moment, which is doubtful in a compound without N, O, F or Cl: in our tests Ce was trivalent in all 30 such compounds that had a gap and a measured structure, though most of their formulas ask for that. So the real crystal, if it exists, may have moments on Ce, and then a narrower gap or none, whatever the method's usual error."]}, "run_times": {"this_property": ["Our DFT code, r²SCAN+rVV10 single point with Bader charges (12 atoms, 96 k-points): 27 s on 16 vCPUs (Intel Xeon)."]}}